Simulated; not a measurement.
{"formula": "BiAlO3", "space_group": "I4/mcm", "property": "refractive index and optical absorption", "method": {"name": "r²SCAN by independent particles, moved to HSE06's gap, without excitons, local fields, phonons or spin–orbit coupling", "program": "dft", "known_error": "In our tests on 54 crystals with direct gaps over 1.2 eV, it missed the refractive index measured below the gap by 3% on average, while Abbe numbers were about a quarter too high, and absorption near the edge was often only half the measured."}, "notes": ["If p, d or f levels of Bi form a band edge, spin–orbit coupling mixes them, which can shrink the spread between polarisations.", "The onsets share the error of HSE06's gap. In our tests on 56 compounds of Tl, Pb or Bi, HSE06 without spin–orbit coupling missed the measured gap by 0.5 eV on average, and was usually too wide.", "Coordinates of k are in the reciprocal axes of the conventional cell.", "The remaining notes are on the crystal's structure and ground state.", "With spin–orbit coupling a gap in r²SCAN is usually too narrow, so it needn't be nearer the real one than the gap without."], "caution": "Some of these results are doubtful; see the notes after them.", "values": {"refractive_index_at_long_wavelengths": 2.48, "electronic_permittivity": 6.17, "refractive_index_at_589_nm": 2.62, "refractive_index_at_589_nm_by_polarisation": {"across c": 2.63, "along c": 2.61}, "birefringence_at_long_wavelengths": 0.016, "birefringence_at_589_nm": 0.018, "abbe_number": null, "onset_of_direct_absorption_at_1_per_μm_eV": 2.71, "onset_above_band_gap_eV": 0.06, "onset_of_direct_absorption_at_10_per_μm_eV": 3.83, "direct_absorption_at_589_nm_per_μm": 0, "efficiency_of_an_ideal_solar_cell_0.5_μm_thick_by_direct_absorption_percent": 8.1}, "structure": {"cell": {"a": 5.301, "c": 7.617}, "sites": [["Bi", "4b", 0, 0.5, 0.25], ["Al", "4c", 0, 0, 0], ["O", "4a", 0, 0, 0.25], ["O", "8h", 0.2045, 0.7045, 0]], "relaxed_in": "r²SCAN", "starting_structure": "a calculated one from the Open Quantum Materials Database"}, "ground_state": {"method": "r²SCAN", "program": "dft", "energy_above_hull_meV_per_atom": 93, "magnetic_order": "none"}, "notes_on_the_results": {"notes": ["Every transition is moved up by 0.54 eV, which makes the least direct gap 2.71 eV, as in HSE06. The band gap in HSE06 is 2.65 eV, and without phonons nothing is absorbed between the two.", "The transition across r²SCAN's least direct gap, at a point near k = (0.5, 0.5, 0.05), is allowed: its Kane energy 2|p|²/m is 2.98 eV, as a mean over polarisations (4.5 across c and 0.00 along c).", "Some polarisation reaches 1 per μm at 2.71 eV, and at 3.48 eV all of them do, a spread of 0.77 eV. By axis, it is first reached at 2.71 eV across c and 3.48 eV along c.", "Up to 10 eV, the mean ε₂, smoothed by 0.1 eV, has peaks of 9.7 at 6.0 eV and 9.3 at 7.1 eV.", "The mean index rises by 0.1399 from 656 to 486 nm, for an Abbe number of 11.6, which doesn't count, since the crystal absorbs at or near those wavelengths.", "Sunlight (AM1.5G) offers 4.5 mA/cm² above the band gap of 2.65 eV, of which a film 500 nm thick on a mirror, with no reflection at its front, absorbs 3.7 by direct transitions. With only the radiative loss of a perfect absorber with that gap, a film's efficiency would be 8.1%.", "Spin–orbit coupling, which is left out, narrows the least direct gap by 0.48 eV, and may move the onsets by as much. A solar cell's efficiency could be far from this one.", "The remaining notes are on the crystal's structure and ground state.", "Another structure of this formula, one built by analogy with a form of BiGaO₃, in space group Pcca, lies 46 meV per atom below the crystal.", "Another structure of this formula, a measured one (COD 4002369) in space group R3c, lies 39 meV per atom below the crystal.", "Without spin–orbit coupling, a wide gap in r²SCAN of an oxide of Bi is typically within about 10% of the measured edge of absorption."]}, "run_times": {"this_property": ["HSE06 single point with band energies (10 atoms, 5×5×5 k-mesh, bands at 7 k-points): 9 s on 16 vCPUs (Intel Xeon).", "r²SCAN single point with independent-particle optics (10 atoms, 144 k-points, 36-point k-mesh for the optics, 62 bands, k·p interpolation between the k-points): 21 s on 4 vCPUs (AMD EPYC).", "r²SCAN single point with independent-particle optics (10 atoms, 144 k-points, 1 k-point for the optics, 14 empty bands): 6 s on 4 vCPUs (AMD EPYC).", "Together these used 4.2 vCPU-minutes."]}}